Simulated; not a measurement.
{"material": "amorphous SiO₂/largely crystalline HfO₂ with an oxide layer of La", "family": "dipole layers between amorphous silica and largely crystalline hafnia", "design": {"dopant": "La", "codopant": null, "share": 50}, "added_cations_1e14_per_cm2": {"La": 7.26}, "method": "Learned potentials made this structure. NEP89 quenched the two films, and PET-MAD relaxed them, and then, with every mass set to 25 u, melted the middle of the stack at 5000 K, held it at 3200 K for 4.5 ps, cooled it to 1400 K in 9 ps and then to 100 K, and relaxed it. r²SCAN at 500 eV (PAW, Γ point, dipole correction) then relaxed it for up to 12 steps, towards 0.12 eV/Å. Atoms tagged 0 stayed where the potentials put them, and those tagged 2 moved as one body. The undoped stacks' and crystalline oxides' values were calculated beforehand in the DFT code, with the same PAW files. A threshold shift is the vacuum step of a blank, which is the same stack with a layer of HfO₂, less this stack's.", "check_against_measurements": "This method missed its check: for six elements, differences between mean shifts were 0.32 V off, where 0.25 was allowed and predicting no change gives 0.44. That supports a large change's direction, and not its size. The other quantities are unchecked.", "limits": "There is no silicon channel, gate metal or fixed charge, and the layer was put at the interface by hand. The potentials have no explicit long-range electrostatics. PET-MAD's energies favour large dipoles more than r²SCAN's do, so it probably exaggerates differences between layers. The slab's free faces can set its gap. The melt's height is fixed by an assumed volume for each oxide, which the added thickness mostly repeats.", "note": "This is one small glass. Its step scatters from glass to glass by 0.6 to 1.2 V, depending on the layer, so only the mean of many is a prediction. A state's shares are as the DFT code divides it among the atoms, and another division would give other shares.", "zero_of_the_shifts": "The blank only adds HfO₂ to HfO₂, which should shift nothing, yet its vacuum step lies 0.26 ± 0.05 V from that of the stack with no layer, for an unknown cause. So the zero of these shifts is unsure by about that much, and those from the blank were mostly more negative than the measured ones.", "threshold_shift_of_all_cells_V": {"mean": -0.573, "standard_error": 0.06, "cells": 127, "mean_from_the_stack_with_no_layer": -0.309}, "r2SCAN": {"vacuum_step_hafnia_less_silica_eV": -0.804, "slab_gap_eV": 4.312, "highest_filled_state_shares": {"O": 0.95, "Si": 0.03, "Hf": 0.0, "La": 0.02}, "lowest_empty_state_shares": {"O": 0.53, "Si": 0.24, "Hf": 0.01, "La": 0.22}, "threshold_shift_V": 0.057, "largest_force_left_eV_per_angstrom": 0.118, "dopants": {"La": {"effective_coordination_number": 5.27, "oxygen_bond_angstrom": 2.424, "share_of_its_oxygens_on_Si": 0.45, "share_of_its_oxygens_on_Hf": 0.55}}, "Si_O_Si_bridges": 42, "oxygens_on_one_Si": 12, "O_O_bonds": 0}, "structure_from_the_learned_potentials": {"cell_angstrom": [10.5, 10.5, 29.0], "elements": "O Si Si O Si Si O O O O O O O O Si Si O Si O O Si O Si O O O O O O O O O Si Si Si Si O Si O O O O O O O O O Si Si Si O O Si O Si Si Si O O Si O Si O O O O O O O O Si O O O O Hf O Hf Hf O O Hf O O Hf O O O O O O O O O Hf O O O O Hf Hf O Hf Hf Hf O O Hf O Hf O O Hf Hf Hf O Hf O Hf Hf O Hf O O O O O O O O O O O O Hf O O Hf O O Hf Hf O O O O O O La La La O La O La La La O O O O O O La", "tags": "00111101010010011110101010000111100000111001111110000100010111100000100121211221211121122222111212121221122221222221121211111112212111122221121211111111111111111111", "positions_angstrom": [[3.792, 8.636, 7.587], [7.759, 6.128, 5.854], [9.07, 1.074, 9.212], [4.882, 7.357, 12.367], [10.324, 8.884, 8.751], [2.157, 9.169, 10.674], [2.529, 9.743, 5.658], [4.027, 4.841, 9.772], [0.84, 8.974, 7.461], [9.761, 7.368, 8.849], [9.82, 1.981, 7.99], [0.315, 0.647, 5.97], [2.47, 7.601, 10.618], [5.934, 2.507, 5.564], [5.158, 8.145, 8.328], [4.215, 6.207, 13.309], [7.938, 5.145, 14.944], [3.177, 1.074, 9.003], [3.03, 5.361, 12.572], [5.305, 6.587, 7.946], [0.842, 9.812, 13.239], [7.894, 6.068, 7.465], [6.879, 4.579, 13.833], [7.062, 10.428, 5.518], [5.766, 2.925, 9.875], [6.581, 5.103, 5.406], [7.075, 1.338, 7.716], [5.059, 8.904, 5.281], [7.426, 7.683, 5.445], [5.301, 8.308, 9.914], [3.134, 10.252, 9.936], [6.337, 9.565, 12.003], [8.322, 5.862, 11.426], [0.003, 4.905, 5.993], [1.467, 10.311, 6.743], [2.9, 5.617, 5.787], [6.392, 8.9, 7.586], [5.436, 4.038, 5.871], [2.104, 9.744, 12.211], [7.327, 7.15, 11.219], [7.502, 1.176, 9.927], [0.161, 3.307, 5.84], [8.515, 2.015, 5.667], [7.446, 4.794, 12.297], [1.35, 0.186, 14.538], [0.646, 9.281, 10.08], [3.006, 2.456, 9.858], [10.081, 1.683, 12.075], [6.157, 1.643, 8.988], [7.073, 1.446, 6.097], [10.377, 5.223, 7.592], [4.625, 1.343, 8.295], [3.629, 8.592, 5.951], [8.757, 5.243, 9.892], [6.535, 8.962, 5.947], [9.963, 1.967, 6.37], [4.356, 5.309, 8.211], [8.687, 2.225, 12.618], [9.2, 5.596, 5.272], [4.285, 3.321, 10.47], [10.054, 0.111, 12.688], [5.995, 8.129, 11.42], [9.176, 10.028, 8.671], [1.372, 5.433, 5.319], [4.016, 4.548, 5.2], [2.956, 5.472, 7.413], [5.168, 4.098, 7.487], [2.117, 0.875, 7.817], [10.024, 1.457, 10.447], [3.246, 7.139, 5.379], [9.157, 5.873, 8.445], [0.917, 2.473, 12.497], [4.351, 7.667, 23.8], [4.479, 1.42, 19.782], [0.854, 10.481, 23.755], [6.233, 0.365, 19.75], [4.394, 9.39, 20.07], [0.853, 3.861, 22.265], [4.354, 9.113, 22.278], [0.732, 1.361, 19.474], [6.105, 5.276, 21.783], [2.671, 5.451, 19.633], [9.294, 7.103, 18.77], [6.305, 9.754, 18.081], [4.352, 3.86, 22.267], [0.436, 8.366, 13.795], [2.801, 4.232, 18.007], [6.105, 0.026, 21.793], [0.852, 5.226, 23.74], [7.85, 10.48, 23.754], [7.855, 5.228, 23.74], [2.603, 5.275, 21.784], [7.837, 4.598, 20.132], [4.417, 2.926, 12.011], [4.326, 2.798, 18.289], [7.85, 2.423, 23.796], [4.229, 0.405, 14.791], [7.85, 7.667, 23.799], [5.434, 5.334, 13.904], [6.102, 6.523, 23.37], [7.866, 8.34, 18.131], [4.351, 2.421, 23.798], [0.853, 9.114, 22.28], [2.582, 0.292, 19.562], [9.53, 0.372, 19.772], [2.603, 2.746, 21.983], [9.603, 8.0, 21.988], [7.853, 9.114, 22.279], [9.601, 0.026, 21.798], [5.997, 5.342, 19.632], [6.102, 8.0, 21.987], [2.602, 0.027, 21.796], [9.602, 6.521, 23.37], [9.601, 1.279, 23.379], [2.602, 6.522, 23.37], [9.504, 1.803, 16.56], [9.726, 5.284, 19.61], [0.853, 2.423, 23.795], [0.662, 8.237, 18.466], [6.102, 1.275, 23.377], [0.808, 9.419, 20.163], [2.811, 5.335, 16.119], [8.274, 8.232, 16.211], [5.694, 1.719, 17.222], [0.893, 4.132, 20.09], [5.84, 4.234, 17.978], [7.873, 1.472, 19.527], [9.602, 2.748, 21.984], [4.357, 10.479, 23.752], [6.344, 7.051, 18.522], [4.354, 5.226, 23.74], [4.354, 4.041, 20.105], [4.306, 6.61, 19.922], [2.535, 9.254, 18.22], [4.467, 8.103, 18.455], [9.603, 5.275, 21.783], [6.101, 2.747, 21.984], [7.851, 3.862, 22.266], [2.603, 8.001, 21.988], [1.049, 6.596, 19.539], [5.653, 0.058, 16.089], [2.602, 1.277, 23.378], [7.845, 9.373, 20.151], [0.853, 7.667, 23.799], [2.794, 1.486, 17.902], [3.116, 6.746, 17.644], [6.598, 3.063, 14.322], [3.228, 3.513, 15.524], [9.792, 6.641, 15.023], [1.409, 5.743, 11.165], [9.452, 10.266, 15.623], [9.472, 4.291, 17.934], [7.637, 3.242, 16.626], [9.578, 9.709, 18.119], [6.709, 1.26, 12.71], [0.788, 2.861, 17.588], [2.92, 2.192, 13.736], [3.421, 6.738, 14.669], [4.733, 8.763, 16.502], [0.642, 8.199, 16.479], [9.754, 6.131, 12.147], [7.254, 0.313, 15.001], [0.921, 5.217, 15.888], [2.698, 8.925, 15.538]]}, "structure_after_r2SCAN": {"cell_angstrom": [10.5, 10.5, 29.0], "elements": "O Si Si O Si Si O O O O O O O O Si Si O Si O O Si O Si O O O O O O O O O Si Si Si Si O Si O O O O O O O O O Si Si Si O O Si O Si Si Si O O Si O Si O O O O O O O O Si O O O O Hf O Hf Hf O O Hf O O Hf O O O O O O O O O Hf O O O O Hf Hf O Hf Hf Hf O O Hf O Hf O O Hf Hf Hf O Hf O Hf Hf O Hf O O O O O O O O O O O O Hf O O Hf O O Hf Hf O O O O O O La La La O La O La La La O O O O O O La", "tags": "00111101010010011110101010000111100000111001111110000100010111100000100121211221211121122222111212121221122221222221121211111112212111122221121211111111111111111111", "positions_angstrom": [[3.792, 8.636, 7.587], [7.759, 6.128, 5.854], [9.102, 1.116, 9.219], [4.986, 7.533, 12.216], [10.323, 8.895, 8.752], [2.136, 9.142, 10.69], [2.529, 9.743, 5.658], [4.032, 4.826, 9.755], [0.84, 8.974, 7.461], [9.739, 7.392, 8.801], [9.82, 1.981, 7.99], [0.315, 0.647, 5.97], [2.402, 7.573, 10.747], [5.934, 2.507, 5.564], [5.158, 8.145, 8.328], [4.25, 6.504, 13.195], [7.946, 5.528, 14.825], [3.184, 1.028, 9.005], [3.122, 5.453, 12.647], [5.305, 6.587, 7.946], [0.819, 10.248, 13.114], [7.894, 6.068, 7.465], [6.841, 4.933, 13.786], [7.062, 10.428, 5.518], [5.749, 2.861, 9.931], [6.581, 5.103, 5.406], [7.075, 1.338, 7.716], [5.059, 8.904, 5.281], [7.426, 7.683, 5.445], [5.308, 8.429, 9.872], [3.134, 10.188, 9.904], [6.339, 9.836, 11.887], [8.306, 6.097, 11.391], [0.003, 4.905, 5.993], [1.467, 10.311, 6.743], [2.9, 5.617, 5.787], [6.392, 8.9, 7.586], [5.436, 4.038, 5.871], [2.072, 9.862, 12.171], [7.449, 7.461, 11.103], [7.542, 1.223, 9.917], [0.161, 3.307, 5.84], [8.515, 2.015, 5.667], [7.278, 5.148, 12.22], [1.445, 0.662, 14.343], [0.639, 9.298, 10.079], [3.018, 2.402, 9.88], [10.084, 2.213, 11.903], [6.162, 1.619, 8.989], [7.073, 1.446, 6.097], [10.377, 5.223, 7.592], [4.625, 1.343, 8.295], [3.629, 8.592, 5.951], [8.759, 5.336, 9.927], [6.535, 8.962, 5.947], [9.963, 1.967, 6.37], [4.356, 5.309, 8.211], [8.653, 2.739, 12.333], [9.2, 5.596, 5.272], [4.258, 3.326, 10.445], [10.123, 0.709, 12.631], [6.078, 8.375, 11.329], [9.193, 10.062, 8.707], [1.372, 5.433, 5.319], [4.016, 4.548, 5.2], [2.956, 5.472, 7.413], [5.168, 4.098, 7.487], [2.117, 0.875, 7.817], [10.089, 1.685, 10.352], [3.246, 7.139, 5.379], [9.157, 5.873, 8.445], [0.868, 3.172, 12.217], [4.375, 8.398, 23.457], [4.429, 2.104, 19.442], [0.878, 11.213, 23.412], [6.199, 1.081, 19.353], [4.428, 10.083, 19.742], [0.877, 4.593, 21.922], [4.378, 9.844, 21.935], [0.748, 2.02, 19.164], [6.129, 6.008, 21.44], [2.718, 6.11, 19.333], [9.305, 7.779, 18.638], [6.27, 10.274, 17.812], [4.376, 4.592, 21.924], [0.14, 8.946, 13.752], [2.739, 4.84, 17.773], [6.129, 0.758, 21.45], [0.876, 5.958, 23.397], [7.875, 11.212, 23.411], [7.879, 5.959, 23.397], [2.627, 6.006, 21.441], [7.862, 5.2, 19.773], [4.398, 3.06, 12.008], [4.294, 3.422, 17.848], [7.874, 3.154, 23.453], [4.308, 1.006, 14.514], [7.874, 8.399, 23.455], [5.41, 5.701, 13.997], [6.126, 7.254, 23.027], [7.885, 8.94, 17.902], [4.375, 3.152, 23.455], [0.877, 9.846, 21.937], [2.599, 0.932, 19.22], [9.534, 1.047, 19.417], [2.628, 3.478, 21.64], [9.627, 8.732, 21.645], [7.877, 9.845, 21.936], [9.626, 0.758, 21.455], [6.011, 5.949, 19.297], [6.126, 8.731, 21.644], [2.626, 0.759, 21.452], [9.626, 7.253, 23.027], [9.625, 2.011, 23.036], [2.626, 7.254, 23.027], [9.554, 2.326, 16.34], [9.749, 5.93, 19.292], [0.877, 3.154, 23.452], [0.668, 8.861, 18.232], [6.126, 2.007, 23.034], [0.842, 10.116, 19.849], [3.009, 5.811, 15.898], [8.344, 8.694, 16.016], [5.779, 2.178, 17.116], [0.889, 4.79, 19.764], [5.821, 4.841, 17.642], [7.894, 2.154, 19.087], [9.626, 3.479, 21.641], [4.381, 11.21, 23.409], [6.386, 7.634, 18.227], [4.378, 5.958, 23.397], [4.363, 4.714, 19.77], [4.343, 7.283, 19.636], [2.573, 9.81, 17.923], [4.524, 8.725, 18.182], [9.628, 6.006, 21.439], [6.125, 3.479, 21.641], [7.875, 4.594, 21.922], [2.627, 8.732, 21.645], [1.09, 7.236, 19.253], [5.67, 0.591, 15.843], [2.627, 2.009, 23.035], [7.868, 10.102, 19.817], [0.877, 8.399, 23.456], [2.777, 2.041, 17.52], [3.244, 7.286, 17.318], [6.611, 3.405, 14.239], [3.675, 3.942, 15.657], [9.796, 6.999, 14.973], [1.301, 5.625, 11.332], [9.468, 10.732, 15.375], [9.534, 5.076, 17.513], [7.691, 3.715, 16.538], [9.612, 10.304, 17.807], [6.695, 1.621, 12.546], [0.794, 3.497, 17.303], [2.942, 2.733, 13.802], [3.42, 7.244, 14.408], [4.78, 9.3, 16.177], [0.714, 8.544, 16.291], [9.712, 6.316, 12.177], [7.272, 0.7, 14.759], [1.17, 5.507, 15.442], [2.719, 9.346, 15.309]]}, "run_times": ["melt and quench of 2 cells with the learned potential PET-MAD, 64 runs (164 atoms): 2,375 to 5,383 s each on 4 vCPUs (AMD EPYC, Intel Xeon).", "r²SCAN relaxation, 128 runs (164 atoms): 133 to 978 s each on 16 vCPUs (AMD EPYC, Intel Xeon).", "HSE06 single point, 4 runs (164 atoms): 462 to 799 s each on 16 vCPUs (AMD EPYC, Intel Xeon)."]}